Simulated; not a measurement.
{"series": "Capture at the levels of Cr_Ga in wurtzite GaN", "what_changes": "the charge", "about": "These values are gathered from the members' own records, and the series may have further members that aren't given here. A pair of members is compared in the methods that have both. The methods disagree on it if two put it in opposite orders, each by more than any stated margin, and it's otherwise too close to tell if one is within that margin. Signs are counted likewise. A percentage is null where the mean size is within the margin. Agreement between methods doesn't show that they're right.", "quantities": [{"quantity": "the level above the valence band, in eV", "methods_and_checks": ["DFT, in supercells of 120 to 224 sites, with the screened hybrid HSE06, r²SCAN with 1/ε∞ of exact exchange (DD-r²SCAN), the middle-range hybrid HISS and plain r²SCAN. Each has its own band edges and its own curves, along the line between the two charges' minima. A small v is a vacancy. HSE06's levels passed their lab check, missing 55 measured ones, mostly in Si, Ge and GaN, by 0.13 eV on average (10% of the gap), while HISS's and r²SCAN's failed it. HSE06's differences within a host missed by 0.14 eV, nearly their own mean size, its only three in oxides were about 0.4 eV too shallow, and no gate oxide or silicon nitride was checked."], "members": [{"member": "(+1/0)", "HSE06": 2.02, "DD-r²SCAN": 2.13, "HISS": 2.0, "r²SCAN": 1.81}, {"member": "(0/-1)", "note": "It's outside the gap in r²SCAN.", "HSE06": 3.01, "DD-r²SCAN": 3.24, "HISS": 3.14, "r²SCAN": 2.72}], "agreement": {"margin": 0.03, "all methods": {"on_each_member's_sign": {"agree": 2, "disagree": 0}, "on_each_pair's_order": {"disagree": 0}}, "DD-r²SCAN against HSE06": {"on_each_member's_sign": {"agree": 2, "disagree": 0}, "on_each_pair's_order": {"disagree": 0}, "mean_difference": 0.17, "mean_absolute_difference_as_percent_of_the_mean_size": 6.8, "mean_absolute_difference_in_changes_between_members_as_percent_of_their_mean_size": 12.1}, "HISS against HSE06": {"on_each_member's_sign": {"agree": 2, "disagree": 0}, "on_each_pair's_order": {"disagree": 0}, "mean_difference": 0.055, "mean_absolute_difference_as_percent_of_the_mean_size": 3.0, "mean_absolute_difference_in_changes_between_members_as_percent_of_their_mean_size": 15.2}, "r²SCAN against HSE06": {"on_each_member's_sign": {"agree": 2, "disagree": 0}, "on_each_pair's_order": {"disagree": 0}, "mean_difference": -0.25, "mean_absolute_difference_as_percent_of_the_mean_size": 9.9, "mean_absolute_difference_in_changes_between_members_as_percent_of_their_mean_size": 8.1}}}, {"quantity": "the mean of the two charges' relaxation energies, in eV", "methods_and_checks": ["DFT, in supercells of 120 to 224 sites, with the screened hybrid HSE06, r²SCAN with 1/ε∞ of exact exchange (DD-r²SCAN), the middle-range hybrid HISS and plain r²SCAN. Each has its own band edges and its own curves, along the line between the two charges' minima. A small v is a vacancy. These missed their lab check: 20 in HSE06, mostly in GaN, were too large by 0.17 eV on average (53% of their mean), as an offset and not a factor, though changes within a host were good to 28%."], "members": [{"member": "(+1/0)", "HSE06": 0.77, "DD-r²SCAN": 0.79, "HISS": 0.87, "r²SCAN": 0.65}, {"member": "(0/-1)", "HSE06": 0.7, "DD-r²SCAN": 0.73, "HISS": 0.81, "r²SCAN": 0.54}], "agreement": {"margin": 0.03, "all methods": {"on_each_member's_sign": {"agree": 2, "disagree": 0}, "on_each_pair's_order": {"disagree": 0}}, "DD-r²SCAN against HSE06": {"on_each_member's_sign": {"agree": 2, "disagree": 0}, "on_each_pair's_order": {"disagree": 0}, "mean_difference": 0.025, "mean_absolute_difference_as_percent_of_the_mean_size": 3.4, "mean_absolute_difference_in_changes_between_members_as_percent_of_their_mean_size": 14.3}, "HISS against HSE06": {"on_each_member's_sign": {"agree": 2, "disagree": 0}, "on_each_pair's_order": {"disagree": 0}, "mean_difference": 0.105, "mean_absolute_difference_as_percent_of_the_mean_size": 14.3, "mean_absolute_difference_in_changes_between_members_as_percent_of_their_mean_size": 14.3}, "r²SCAN against HSE06": {"on_each_member's_sign": {"agree": 2, "disagree": 0}, "on_each_pair's_order": {"disagree": 0}, "mean_difference": -0.14, "mean_absolute_difference_as_percent_of_the_mean_size": 19.0, "mean_absolute_difference_in_changes_between_members_as_percent_of_their_mean_size": 57.1}}}, {"quantity": "the classical barrier to capturing an electron, in eV, where the level is in the gap and the curves give one under 2.5", "methods_and_checks": ["DFT, in supercells of 120 to 224 sites, with the screened hybrid HSE06, r²SCAN with 1/ε∞ of exact exchange (DD-r²SCAN), the middle-range hybrid HISS and plain r²SCAN. Each has its own band edges and its own curves, along the line between the two charges' minima. A small v is a vacancy. These missed their lab check: half of 16 in HSE06 were 0.12 to 2.3 eV where the measured activation energy is under 0.09, so a high one doesn't show that the real capture is slow."], "members": [{"member": "(+1/0)", "note": "HSE06's and HISS's rest on an extended curve.", "HSE06": 0.06, "r²SCAN": 0.0}, {"member": "(0/-1)", "HSE06": 0.09, "DD-r²SCAN": 0.03, "HISS": 0.0}]}, {"quantity": "the classical barrier to capturing a hole, in eV, where the level is in the gap and the curves give one under 2.5", "methods_and_checks": ["DFT, in supercells of 120 to 224 sites, with the screened hybrid HSE06, r²SCAN with 1/ε∞ of exact exchange (DD-r²SCAN), the middle-range hybrid HISS and plain r²SCAN. Each has its own band edges and its own curves, along the line between the two charges' minima. A small v is a vacancy. These missed their lab check: half of 16 in HSE06 were 0.12 to 2.3 eV where the measured activation energy is under 0.09, so a high one doesn't show that the real capture is slow."], "members": [{"member": "(+1/0)"}, {"member": "(0/-1)", "note": "HSE06's, DD-r²SCAN's and HISS's rest on an extended curve."}]}]}